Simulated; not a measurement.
{"formula": "Ba2Ga2Al", "space_group": "C2/m", "property": "orbital make-up of the electronic states", "method": {"name": "r²SCAN, with Löwdin's projections of the states", "program": "our DFT code", "known_error": "In our tests on 61 crystals, our DFT code and VASP agreed within 0.05 eV on a centre and 1 point on a share nine times in ten, but another choice of orbitals often changes a share by 10 to 60% of itself, and typically moves a centre by 0.1 eV, or by 0.3 for an early metal's d and 0.7 for a metal's p."}, "notes": ["Our DFT code projects the states on free atoms' orbitals, made orthogonal by Löwdin's method, and our own script averages over energy, so counts and shares are approximate.", "A shell's centre is the mean energy of the middle 80% of its filled states, over all its element's atoms, and its marks are the means around their 10% and 90% points. Its count includes its share of the bonds, so a formally empty shell has one too.", "Energies are from the Fermi level, and states are counted down to −17 eV. A shell may have gaps between its marks, so its centre is a mean and needn't be a level. Weight in a distant band can pull a mark far out, and the centre too.", "Densities of states are of both spins, and are converged to about 5%, except beside narrow peaks and in dips. Those at the Fermi level are averaged over about 0.1 eV, so beside a steep edge they take in its tail.", "The rest of the states lies in shells that aren't named, such as most elements' outer s, or in no orbital, as between the atoms. Most metals' empty p shells aren't projected on, so their neighbours' counts and shares take in part of that weight.", "The empty d shell of Ba is projected on for the shares, and not for the counts.", "The d shell of Ba is wide enough to take in part of the neighbours' states, so its weight at the Fermi level can be too high.", "These states are calculated without spin–orbit coupling, which would split Ba 5p."], "structure": {"cell": {"a": 11.474, "b": 5.084, "c": 11.496, "beta": 117.38}, "sites": [["Ba", "4i", 0.0885, 0, 0.3803], ["Ba", "4i", 0.3218, 0, 0.8335], ["Ga", "4i", 0.0969, 0, 0.9558], ["Ga", "4i", 0.3975, 0, 0.3909], ["Al", "4i", 0.3631, 0, 0.1481]], "relaxed_in": "r²SCAN", "starting_structure": "a calculated one from the Alexandria database"}, "values": {"filled_shells": {"Ba 5p": {"electrons_per_atom": 5.9, "centre_eV": -13.95, "lower_mark_eV": -14.3, "upper_mark_eV": -13.4}, "Ga 4s": {"electrons_per_atom": 1.3, "centre_eV": -6.0, "lower_mark_eV": -7.5, "upper_mark_eV": -2.8}, "Ga 4p": {"electrons_per_atom": 2.7, "centre_eV": -1.81, "lower_mark_eV": -6.7, "upper_mark_eV": -0.3}, "Al 3p": {"electrons_per_atom": 2.4, "centre_eV": -2.44, "lower_mark_eV": -8.0, "upper_mark_eV": -0.6}}, "states_at_the_fermi_level_per_eV_per_atom": 0.46, "mean_states_per_eV_per_atom_in_ranges_from_the_fermi_level": {"−1.5 to 0 eV": 0.66, "−0.3 to 0 eV": 0.59, "0 to 0.3 eV": 0.5, "0 to 1.5 eV": 0.59}, "shares_at_the_fermi_level_percent": {"Ga 4p": 44, "Ba 5d": 39, "Al 3p": 7, "Ga 4s": 2, "the rest": 8}, "states_at_the_fermi_level_per_eV_per_atom_of_its_element": {"Ba 5d": 0.45, "Ga 4s": 0.026, "Ga 4p": 0.5, "Al 3p": 0.16}}, "ground_state": {"method": "r²SCAN", "program": "our DFT code", "energy_above_hull_meV_per_atom": 53, "magnetic_order": "none"}, "notes_on_the_results": {"notes": ["Within 1.5 eV of the Fermi level the density of states, per eV and atom and averaged over about 0.1 eV, is highest (1.11) at the upper end of that range. Within 1.5 eV of the Fermi level it is lowest (0.19) at +0.55 eV."]}, "run_times": {"this_property": ["Our DFT code, r²SCAN single point with density of states, 2 runs (10 atoms, 8×8×8 k-mesh, 15×15×15 k-mesh for the density of states): 1.9 to 2.2 min each on 16 vCPUs (AMD EPYC).", "Of these, the runs added for the analysis of the shells (methods run: r²SCAN) used 30 vCPU-minutes.", "Of these, the runs added for the analysis of the Fermi level (methods run: r²SCAN) used 36 vCPU-minutes.", "A calculation may also rest on runs that weren't added for it."]}}